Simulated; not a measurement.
{"formula": "Sr2Pd6SiB", "space_group": "R-3m", "property": "Bader charges", "method": {"name": "r²SCAN, with Bader's analysis of the density", "program": "our DFT code", "known_error": "In our tests on over 100 crystals, our DFT code's and VASP's mean charges of an element differed by 0.01 e in the median, and by about 0.3 e at most, in perchlorates, where our DFT code's match a calculation with all the electrons."}, "notes": ["A Bader charge is not an oxidation state: in a salt it's usually smaller, and in an alloy it also counts how the atoms share the space.", "Our own script averages the atoms' charges, and gives any maximum of the density on a bond between two like atoms of a non-metal or metalloid to those atoms.", "Electrons between the atoms, as in an electride, count as an atom's unless the density has a maximum there."], "values": {"mean_charges_e": {"Sr": 1.4, "Pd": -0.53, "Si": 0.3, "B": 0.05}, "mean_basin_volumes_Å3": {"Sr": 17.8, "Pd": 20.5, "Si": 15.1, "B": 7.1}}, "structure": {"cell": {"a": 5.916, "c": 17.907}, "sites": [["Sr", "6c", 0, 0, 0.2789], ["Pd", "18h", 0.1559, 0.8441, 0.1058], ["Si", "3a", 0, 0, 0], ["B", "3b", 0, 0, 0.5]], "relaxed_in": "r²SCAN", "starting_structure": "a calculated one from the Alexandria database"}, "ground_state": {"method": "r²SCAN", "program": "our DFT code", "energy_above_hull_meV_per_atom": 26, "magnetic_order": "none"}, "run_times": {"this_property": ["Our DFT code, r²SCAN single point with Bader charges (10 atoms, 675 k-points): 41 s on 4 vCPUs (AMD EPYC)."]}}